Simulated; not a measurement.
{"formula": "Zr2FeNiSb2", "space_group": "R3m", "property": "elastic stiffness", "method": {"name": "r²SCAN, from the stresses under strains of about 1% with the atoms relaxed, at 0 K", "program": "dft", "known_error": "In our tests of r²SCAN on semiconductors and insulators without moments, the bulk modulus was typically 6% from the measured one (167 crystals), and the shear modulus 4%, mostly too high (57)."}, "notes": ["The constants are the independent ones, in Voigt's notation, with x along a and y in the plane of a and b.", "The first three moduli are a polycrystal's, as Hill's means of Reuss's and Voigt's bounds, and they give the sound speeds and the Debye temperature. The hydrostatic bulk modulus is a single crystal's, in the limit of zero pressure. The minimum conductivity is Cahill's estimate of what vibrations alone would carry in the same solid fully disordered, at high temperature, and isn't the crystal's.", "An elastically stable crystal can still have unstable vibrations.", "The values leave out spin–orbit coupling."], "caution": "The crystal's structure or ground state is in some doubt; see the notes after the results.", "values": {"bulk_modulus_GPa": 139, "shear_modulus_GPa": 81.1, "young_modulus_GPa": 204, "poisson_ratio": 0.26, "elastically_stable": true, "elastic_constants_GPa": {"C11": 243, "C12": 83.2, "C13": 91.4, "C33": 235, "C44": 90.0, "C14": 15.0}, "density_g_per_cm3": 7.93, "hydrostatic_bulk_modulus_GPa": 139, "bulk_modulus_bounds_GPa": [139, 139], "shear_modulus_bounds_GPa": [79.8, 82.4], "universal_anisotropy_index": 0.16, "bulk_over_shear_modulus": 1.72, "young_moduli_along_x_y_z_GPa": [193, 193, 184], "linear_compressibilities_along_x_y_z_per_TPa": [2.39, 2.39, 2.39], "longitudinal_sound_speed_km_per_s": 5.58, "transverse_sound_speed_km_per_s": 3.2, "mean_sound_speed_km_per_s": 3.55, "debye_temperature_K": 397, "minimum_lattice_thermal_conductivity_W_per_m_K": 0.94}, "structure": {"cell": {"a": 4.32, "c": 20.992}, "sites": [["Zr", "3a", 0, 0, 0], ["Zr", "3a", 0, 0, 0.4947], ["Fe", "3a", 0, 0, 0.1198], ["Ni", "3a", 0, 0, 0.6233], ["Sb", "3a", 0, 0, 0.2454], ["Sb", "3a", 0, 0, 0.7497]], "relaxed_in": "r²SCAN", "starting_structure": "a calculated one, made by putting other elements into a structure from the Materials Project or the Crystallography Open Database and relaxing it with the learned potential PET-OMat"}, "ground_state": {"method": "r²SCAN", "program": "dft", "energy_above_hull_meV_per_atom": 0, "magnetic_order": "none"}, "notes_on_the_results": {"notes": ["The remaining notes are on the crystal's structure and ground state.", "Without spin–orbit coupling, a narrow gap in r²SCAN of a compound of Sb, Te, Hg or Tl can be too wide as well as too narrow."]}, "run_times": {"this_property": ["r²SCAN relaxation in a fixed cell for the elastic constants, 4 runs (6 atoms, 196 k-points): from 27 s (3 steps) to 32 s (4 steps) on 4 vCPUs (AMD EPYC), summing to 1.9 min."]}}